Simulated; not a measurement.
{"formula": "KBa3US6", "space_group": "R-3c", "property": "altermagnetism and spin splitting", "method": {"name": "r²SCAN+rVV10", "program": "dft", "known_error": "Its classing of a given order agreed with a second analysis for all 137 antiferromagnets in our tests, and r²SCAN overstated the largest splitting by 40% in the one metal that we set against photoemission (Yang et al., arXiv:2405.12575)."}, "notes": ["These values belong to the calculated collinear order, which may well not be the real one, and another order would have others.", "The remaining notes are on the crystal's structure and ground state.", "A partly filled 5f shell has several states in r²SCAN, and a calculation can end in one that is up to 0.1 eV per atom above the lowest, with another gap and another ranking of the magnetic orders.", "The moments on uranium are the spins alone, without the orbital moment, which opposes the spin and is usually as large or larger. The real moments on uranium, and their order, may be quite different, or they may vanish.", "r²SCAN puts the filled 5f levels of uranium too high and the empty ones too low, so the real gap may be much wider than r²SCAN's.", "With spin–orbit coupling a gap in r²SCAN+rVV10 is usually too narrow, so it needn't be nearer the real one than the gap without.", "r²SCAN+rVV10 can choose the wrong magnetic order, or give one to a crystal that really has none."], "caution": "Some of these results are doubtful; see the notes after them.", "structure": {"cell": {"a": 12.101, "c": 15.059}, "sites": [["K", "6a", 0, 0, 0.25], ["Ba", "18e", 0.368, 0, 0.25], ["U", "6b", 0, 0, 0], ["S", "36f", 0.0269, 0.1901, 0.4003]], "relaxed_in": "r²SCAN+rVV10", "starting_structure": "a guess, made by putting other elements into another crystal's structure, and relaxing or resizing it with learned potentials"}, "values": {"is_altermagnet": true, "largest_spin_moment_within_a_sphere_μB": 1.19, "wave_type": "g", "mean_splitting_in_the_top_1_eV_of_filled_states_eV": 0.01, "mean_splitting_in_the_bottom_1_eV_of_empty_states_eV": 0.009, "largest_splitting_in_those_filled_states_eV": 0.069, "is_clearly_below_other_sorts_of_order": false, "best_other_order_less_best_altermagnet_meV_per_magnetic_atom": -0.2}, "ground_state": {"method": "r²SCAN+rVV10", "program": "dft", "energy_above_hull_meV_per_atom": 0, "magnetic_order": "antiferromagnetic"}, "notes_on_the_results": {"notes": ["In the calculated order, spins are opposed in all of the U–U pairs at 7.42 Å and in all at 7.53 Å. The real crystal's pattern can be another.", "It is an altermagnet, of g-wave type. No translation or inversion takes one spin's atoms to the other's, but a twofold rotation does. So the two spins' bands are split, with a sign that changes across four surfaces through Γ. Of the orders that were searched, the best that isn't an altermagnet lies within 0.5 meV per U of it, which is too close to rank. That compares the best order of each sort on the structure and k-points of the search's rougher runs, and so leaves out what each gains by relaxing. An order that alternates from cell to cell is no altermagnet. For each of the 3 distinct ways to double the cell, the one that is most like this order was also run, with no atom moved from this order's own relaxed structure. The lowest of those, which alternates across the (001) planes, lies within 0.5 meV per U of it, which is too close to rank. The energy that is given for the best other order counts the lowest of the doubled cells too.", "The splittings leave out spin–orbit coupling, and are between each band and the same band of the other spin at its k-point. A mean splitting is over a mesh of 251 k-points that is skewed to keep off the planes where symmetry allows no splitting. The largest splitting found in the top 1 eV of the filled states is 0.069 eV, between −0.75 and −0.68 eV from the valence top, at a point near k = (0.32, 0.16, 0.62). Bands are paired in order of energy, which understates a splitting where they cross. Here k is in the reciprocal axes of the conventional cell.", "The remaining notes are on the crystal's structure and ground state.", "The spins lie 7.4 Å or more apart and hardly couple, so they would be paramagnetic at all but the lowest temperatures."]}, "run_times": {"this_property": ["r²SCAN+rVV10 single point with band energies (22 atoms, 54 k-points, bands at 125 k-points, spin-polarised): 32 s on 16 vCPUs (AMD EPYC).", "r²SCAN+rVV10 single point, 4 runs (spin-polarised): from 15 s (22 atoms, 32 k-points) to 1.8 min (44 atoms, 16 k-points) on 16 vCPUs, summing to 2.9 min.", "Together these used 55 vCPU-minutes."]}}